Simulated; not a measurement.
{"formula": "Mg6CdZnO8", "space_group": "P4/mmm", "property": "relaxed structure and formation energy", "method": {"name": "r²SCAN", "program": "dft", "known_error": "On oxides and halides in our tests, it missed measured formation enthalpies by 0.07 eV per atom and volumes by 1% on average. Its competing phases and elements may have used any of our builds. Put on one zero, their energies agreed within 0.13 meV per atom in nine of ten, but about one magnetic run in fifty ended in another state."}, "notes": ["A learned potential took the relaxation's first steps, and DFT finished it. No distortion of lower symmetry was looked for, except any that an order of spins or orbitals brings, so the crystal may be unstable against one.", "The hull is built from a list of measured and predicted phases of these elements, in the same method. Most of those were relaxed by a learned potential and then loosely by DFT, which in a few left the potential's cell as it was.", "A label such as Mg1 counts that element's sites, in the structure's order.", "The formation energy is relative to hcp Mg, hcp Cd, hcp Zn and O₂ molecules.", "The gap of an oxide of Zn, Cd, In or tetravalent Sn in r²SCAN is often half the real one."], "caution": "Some of these results are doubtful; see the notes after them.", "structure": {"cell": {"a": 4.32, "c": 8.57}, "sites": [["Mg", "1a", 0, 0, 0], ["Mg", "1b", 0, 0, 0.5], ["Mg", "4i", 0, 0.5, 0.2565], ["Cd", "1c", 0.5, 0.5, 0], ["Zn", "1d", 0.5, 0.5, 0.5], ["O", "2e", 0, 0.5, 0.5], ["O", "2f", 0, 0.5, 0], ["O", "2g", 0, 0, 0.25], ["O", "2h", 0.5, 0.5, 0.2651]], "relaxed_in": "r²SCAN", "before_relaxation": {"source": "a calculated one from the Materials Project", "space_group": "P4/mmm", "cell": {"a": 4.38, "c": 8.684}, "sites": [["Mg", "1a", 0, 0, 0], ["Mg", "1b", 0, 0, 0.5], ["Mg", "4i", 0, 0.5, 0.2567], ["Cd", "1c", 0.5, 0.5, 0], ["Zn", "1d", 0.5, 0.5, 0.5], ["O", "2e", 0, 0.5, 0.5], ["O", "2f", 0, 0.5, 0], ["O", "2g", 0, 0, 0.2507], ["O", "2h", 0.5, 0.5, 0.2648]]}}, "values": {"formation_energy_eV_per_atom": -2.512, "energy_above_hull_meV_per_atom": 79, "cohesive_energy_eV_per_atom": 4.73, "band_gap_eV": 2.07, "density_g_per_cm3": 4.69, "volume_Å3_per_atom": 10.0, "magnetic_order": "none", "dimensions_of_bonding": 3, "is_polar": false, "nearest_neighbours_Å": {"Zn–O": 2.01, "Mg–O": 2.09, "Cd–O": 2.16}, "neighbours": {"Mg1, Mg2 and Mg3": "6 O at 2.09 to 2.20 Å [MgO₆ octahedron]", "Cd": "6 O (4 at 2.16 and 2 at 2.27 Å) [CdO₆ octahedron]", "Zn": "6 O (2 at 2.01 and 4 at 2.16 Å) [ZnO₆ octahedron]", "O1": "4 Mg (2 at 2.09 and 2 at 2.16 Å) and 2 Zn at 2.16 Å", "O2": "4 Mg (2 at 2.16 and 2 at 2.20 Å) and 2 Cd at 2.16 Å", "O3": "6 Mg (2 at 2.14 and 4 at 2.16 Å)", "O4": "1 Zn at 2.01 Å, 4 Mg at 2.16 Å and 1 Cd at 2.27 Å"}, "shortest_distances_of_other_pairs_Å": {"Mg–Mg": 3.0, "Mg–Zn": 3.0, "Mg–Cd": 3.05}, "lowest_mixture_of_other_formulas": [{"formula": "MgO", "space_group": "Fm-3m", "share_of_atoms": 0.75, "formation_energy_eV_per_atom": -2.973, "structure_is_from": "the Materials Project"}, {"formula": "CdO", "space_group": "Fm-3m", "share_of_atoms": 0.125, "formation_energy_eV_per_atom": -1.257, "structure_is_from": "the Materials Project"}, {"formula": "ZnO", "space_group": "P6_3mc", "share_of_atoms": 0.125, "formation_energy_eV_per_atom": -1.636, "structure_is_from": "the Materials Project"}], "energy_above_that_mixture_meV_per_atom": 79}, "notes_on_the_results": {"notes": ["Through its 6 O, Mg1 shares edges with 8 Mg and 4 Cd, and corners with 6 Mg (Mg–O–Mg 180°). Through its 6 O, Mg2 shares edges with 8 Mg and 4 Zn, and corners with 6 Mg (Mg–O–Mg 180°). Through its 6 O, Mg3 shares edges with 8 Mg, 2 Cd and 2 Zn, and corners with 6 Mg (Mg–O–Mg 176 to 180°). Through its 6 O, Cd shares edges with 12 Mg, and corners with 4 Cd (Cd–O–Cd 180°) and 2 Zn. Through its 6 O, Zn shares edges with 12 Mg, and corners with 2 Cd and 4 Zn (Zn–O–Zn 180°).", "No moments survive from a start with parallel spins.", "Whether the band gap is direct is left open, since the calculated cell is nearly 8 copies of a smaller one, whose bands it folds together."]}, "run_times": {"relaxation_and_ground_state": ["The learned potential PET-MAD, first guess at the structure, which DFT may not use (16 atoms): 10 s on 4 vCPUs (AMD EPYC).", "r²SCAN single point, 2 runs (16 atoms): 8 s (64 k-points, spin-polarised) and 8 s (216 k-points) on 4 vCPUs (AMD EPYC).", "r²SCAN relaxation (16 atoms, 64 k-points, 4 steps): 8 s on 4 vCPUs (AMD EPYC).", "r²SCAN single point with band energies, 2 runs (16 atoms, 64 k-points): 6 s (bands at 9 k-points) and 11 s (bands at 63 k-points) on 4 vCPUs (AMD EPYC).", "Together these used 3.4 vCPU-minutes."]}}